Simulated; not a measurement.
{"formula": "GdWO4I", "space_group": "C2/m", "property": "band gap", "method": {"name": "HSE06, without phonons or spin–orbit coupling, but for the values that name the coupling", "program": "dft", "known_error": "We have no test on such crystals, and in our tests on other compounds of early transition metals HSE06 was usually wider than the measured gap, mostly an edge of absorption, by 0.4 to 1.0 eV."}, "notes": ["The least direct gap is taken within one spin.", "HSE06's band edges were sought on its k-mesh, at points where the ground state's bands lie at or near their edges, and where its own levels pointed to a narrower gap. So a place that symmetry doesn't fix is usually taken from those bands, and is only rough.", "That is with the moments along c, and is only an estimate, since a magnet's band edges may be other states in the two methods.", "Coordinates of k are in the reciprocal axes of the conventional cell.", "The remaining notes are on the crystal's structure and ground state.", "r²SCAN can choose the wrong magnetic order, or give one to a crystal that really has none."], "caution": "The crystal's structure or ground state is in some doubt; see the notes after the results.", "structure": {"cell": {"a": 10.924, "b": 7.254, "c": 7.127, "beta": 106.24}, "sites": [["Gd", "4i", 0.2452, 0, 0.1374], ["W", "4i", 0.3665, 0, 0.7386], ["O", "4i", 0.3058, 0, 0.481], ["O", "4i", 0.4648, 0, 0.1968], ["O", "8j", 0.1915, 0.31, 0.1492], ["I", "4i", 0.0196, 0, 0.7528]], "relaxed_in": "r²SCAN", "starting_structure": "a calculated one from the Open Quantum Materials Database"}, "values": {"band_gap_eV": 1.96, "gap_type": "indirect", "valence_top_at": "zone-boundary point k = (1, 0, 0)", "conduction_bottom_at": "zone-boundary point k = (0, 0, 0.5)", "least_direct_gap_eV": 2.27, "least_direct_gap_at": "near k = (0, 0.4, 0)", "band_gap_with_spin_orbit_eV": 1.9}, "ground_state": {"method": "r²SCAN", "program": "dft", "energy_above_hull_meV_per_atom": 25, "band_gap_eV": 1.37, "band_gap_with_spin_orbit_eV": 1.31, "magnetic_order": "ferromagnetic", "kind_of_order_is_decided_in_this_method": false}, "notes_on_the_results": {"notes": ["Both edges belong to the majority spin.", "The gap with spin–orbit coupling is HSE06's, less the 0.06 eV that the coupling takes from the gap in r²SCAN on this structure.", "The remaining notes are on the crystal's structure and ground state.", "The magnetic order is undecided, since the lowest states are too close to rank with confidence.", "The gap depends on the order: in r²SCAN and on the same k-points, another state, with opposed spins and no net moment, has a gap that is 0.07 eV wider."]}, "run_times": {"this_property": ["HSE06 single point with band energies (14 atoms, 30 k-points, bands at 5 k-points, spin-polarised): 58 s on 16 vCPUs (Intel Xeon)."]}}